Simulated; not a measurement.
{"formula": "ZrTaAlC", "space_group": "P6_3mc", "property": "relaxed structure and formation energy", "method": {"name": "r²SCAN", "program": "dft", "known_error": "On alloys and other crystals with few anions or none in our tests, it missed measured formation enthalpies by 0.05 eV per atom and volumes by 1.5% on average. Its competing phases and elements may have used any of our builds. Put on one zero, their energies agreed within 0.13 meV per atom in nine of ten, but about one magnetic run in fifty ended in another state."}, "notes": ["A learned potential took the relaxation's first steps, and DFT finished it. No distortion of lower symmetry was looked for, except any that an order of spins or orbitals brings, so the crystal may be unstable against one.", "The values with spin–orbit coupling rest on a further run, with no atom moved. All the others leave it out.", "The hull is built from a list of measured and predicted phases of these elements, in the same method. Most of those were relaxed by a learned potential and then loosely by DFT, which in a few left the potential's cell as it was.", "In our tests the cohesive energies of 22 transition metals missed by 0.4 eV per atom on average, and a compound carries its elements' errors in proportion.", "The states at the Fermi level are averaged over about 0.1 eV.", "The formation energy is relative to ω-Zr (lower in r²SCAN than its usual form), bcc Ta, fcc Al and graphite.", "Our list of phases has no other structure of this formula, so none was compared."], "structure": {"cell": {"a": 3.18, "c": 14.28}, "sites": [["Zr", "2b", "1/3", "2/3", 0], ["Ta", "2b", "1/3", "2/3", 0.3219], ["Al", "2b", "1/3", "2/3", 0.6666], ["C", "2a", 0, 0, 0.4044]], "relaxed_in": "r²SCAN", "before_relaxation": {"source": "a calculated one from the Open Quantum Materials Database", "space_group": "P6_3mc", "cell": {"a": 3.194, "c": 14.299}, "sites": [["Zr", "2b", "1/3", "2/3", 0], ["Ta", "2b", "1/3", "2/3", 0.3215], ["Al", "2b", "1/3", "2/3", 0.666], ["C", "2a", 0, 0, 0.4042]]}}, "values": {"formation_energy_eV_per_atom": -0.679, "energy_above_hull_meV_per_atom": 61, "cohesive_energy_eV_per_atom": 6.89, "band_gap_eV": 0.0, "states_at_fermi_level_per_eV_per_atom": 0.32, "unenhanced_sommerfeld_coefficient_mJ_per_K2_per_mol_of_atoms": 0.75, "density_g_per_cm3": 8.26, "volume_Å3_per_atom": 15.63, "magnetic_order": "none", "formation_energy_with_spin_orbit_eV_per_atom": -0.68, "band_gap_with_spin_orbit_eV": 0.0, "states_at_fermi_level_with_spin_orbit_per_eV_per_atom": 0.32, "dimensions_of_bonding": 3, "is_polar": true, "nearest_neighbours_Å": {"Ta–C": 2.18, "Zr–C": 2.29, "Ta–Al": 2.88}, "neighbours": {"Zr": "3 C at 2.29 Å, 3 Al at 3.00 Å, 3 Ta at 3.14 Å and 6 Zr at 3.18 Å", "Ta": "3 C at 2.18 Å, 3 Al at 2.88 Å, 3 Zr at 3.14 Å and 6 Ta at 3.18 Å", "Al": "3 Ta at 2.88 Å, 3 Zr at 3.00 Å and 6 Al at 3.18 Å [anticuboctahedron]", "C": "3 Ta at 2.18 Å and 3 Zr at 2.29 Å [CTa₃Zr₃ octahedron]"}, "lowest_mixture_of_other_formulas": [{"formula": "ZrAl2", "space_group": "P6_3/mmc", "share_of_atoms": 0.375, "formation_energy_eV_per_atom": -0.607, "structure_is_from": "the Materials Project"}, {"formula": "Ta2C", "space_group": "P-3m1", "share_of_atoms": 0.352, "formation_energy_eV_per_atom": -0.698, "structure_is_from": "the Materials Project"}, {"formula": "Zr5TaC6", "space_group": "C2/m", "share_of_atoms": 0.188, "formation_energy_eV_per_atom": -0.979, "structure_is_from": "Alexandria"}, {"formula": "Zr6C5", "space_group": "C2/m", "share_of_atoms": 0.086, "formation_energy_eV_per_atom": -0.975, "structure_is_from": "Alexandria"}], "energy_above_that_mixture_meV_per_atom": 61}, "notes_on_the_results": {"notes": ["Through its 3 C, Zr shares edges with 3 Ta, and corners with 6 Zr (Zr–C–Zr 88°) and 3 Ta. Through its 3 C, Ta shares edges with 3 Zr, and corners with 3 Zr and 6 Ta (Ta–C–Ta 94°). That count leaves out Al.", "No lower state came from starting with parallel or opposed spins."]}, "run_times": {"relaxation_and_ground_state": ["The learned potential PET-MAD, first guess at the structure, which DFT may not use (8 atoms): 10 s on 4 vCPUs (Intel Xeon).", "r²SCAN single point, 8 runs (8 atoms): from 11 s (98 k-points, spin-polarised) to 32 s (1,024 k-points) on 4 vCPUs (Intel Xeon), summing to 2.6 min.", "r²SCAN single point, 3 runs (spin-polarised, light settings): from 8 s to 42 s (both of those: 16 atoms, 216 k-points) on 16 vCPUs, summing to 70 s.", "r²SCAN relaxation (8 atoms, 432 k-points, 5 steps): 12 s on 4 vCPUs (Intel Xeon).", "r²SCAN relaxation (8 atoms, 1,024 k-points, 5 steps): 15 s on 16 vCPUs (Intel Xeon).", "r²SCAN single point with band energies (8 atoms, 432 k-points, bands at 164 k-points): 18 s on 4 vCPUs (Intel Xeon).", "r²SCAN single point with density of states (8 atoms, 162 k-points, 1,296-point k-mesh for the density of states): 28 s on 4 vCPUs (Intel Xeon).", "r²SCAN+SOC single point with density of states (8 atoms, 162 k-points, 1,296-point k-mesh for the density of states): 26 s on 16 vCPUs (Intel Xeon).", "Together these used 45 vCPU-minutes."]}}